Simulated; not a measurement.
{"formula": "BaBi2O6", "space_group": "P-31m", "property": "point defect", "of": {"defect": "F on O's site"}, "method": {"name": "r²SCAN supercell at one k-point, searched from several starting structures in PBEsol, relaxed in VASP, given its energies by single points in our DFT code, corrected for its size, and set against HSE06's band edges", "program": "VASP 6.6.1 for the supercells' structures, with our DFT code for their energies, our DFT code for the band edges and the permittivity, and pydefect 0.10.1 for the correction", "known_error": "Twenty donors' levels were 0.15 eV from measured ones on average, but the seven deeper than 0.1 eV were 0.4 off and the worst 1.4; formation energies were 0.5 eV off for Schottky and Frenkel pairs, nearly all in halides, and a like calculation of neutral oxygen vacancies was 0.8 eV off. All those tests but the oxygen vacancies' had VASP's energies for the supercells, and not our DFT code's. The cells weren't relaxed again in our DFT code, which would usually change the energies only slightly."}, "notes": ["Charges from +1 to −1 were calculated, in a supercell of 54 atoms whose images lie 9.7 Å apart. There, at one mean-value k-point, away from Γ, VASP relaxed ten defect structures with PBEsol, and then, with r²SCAN, the best at each charge that the defect held. A relaxation stops, often at its first step in the second functional, once it is predicted to gain under 4 meV more in the first or 8 meV in the second, and that gain is counted. One that runs out of steps may have up to 50 meV left. The size correction (after Kumagai and Oba) uses a static permittivity of 8.3 to 13.0 by axis.", "Only the nearest neighbours are listed, so longer bonds may be left out. In such a compound of Bi, HSE06's gap may be too wide as well as too narrow, and the levels' depths err with it. The edges' error also passes into the formation energies of charged states, and of those with a shallow or localised carrier.", "The remaining notes are on the crystal's structure and ground state.", "The gap in r²SCAN is typically 20 to 30% too narrow, by our tests."], "caution": "Some of these results are doubtful; see the notes after them.", "structure": {"cell": {"a": 5.606, "c": 5.779}, "sites": [["Ba", "1a", 0, 0, 0], ["Bi", "2d", "1/3", "2/3", 0.5], ["O", "6k", 0.3805, 0, 0.295]], "relaxed_in": "r²SCAN", "starting_structure": "a calculated one, made by putting other elements into a structure from the Materials Project or the Crystallography Open Database and relaxing it with the learned potential PET-OMat"}, "values": {"host_band_gap_eV": 2.82, "stable_charges": null, "transition_levels": [{"charges": "+1/0", "above_valence_band_eV": null, "below_conduction_band_eV": null}], "formation_energy_with_fermi_level_at_valence_band_top_eV": {"+1": -1.21, "0": null}, "formation_energy_with_fermi_level_in_mid_gap_eV": 0.2, "growth_for_these_energies": {"chemical_potentials_from_elements_at_0_K_eV": {"F": -3.02, "O": -0.15}, "in_equilibrium_with": ["solid Ba₂Bi₂O₇ (structure by analogy)", "solid BaF₂ from the Materials Project", "solid Bi₄O₇ from the Materials Project"]}}, "ground_state": {"method": "r²SCAN", "program": "our DFT code", "energy_above_hull_meV_per_atom": 0, "magnetic_order": "none"}, "notes_on_the_results": {"notes": ["Aligned by the mean electrostatic potential, HSE06's valence-band top lies 0.74 eV below r²SCAN's, and its conduction-band bottom 0.20 eV above r²SCAN's, whose gap is 1.87 eV with the supercell's settings. These values leave out spin–orbit coupling, which widens the ground state's gap by 0.03 eV. Unless it is said below, a deep level stays put while those edges move, so its depth changes by that edge's shift.", "The formation energies and levels are from single points in our DFT code with r²SCAN, at the same k-point, on the structures that VASP relaxed: the perfect cell's and the defect's at charges of +1, 0 and −1. The elements' energies are our DFT code's too, as the chemical potentials are. The structures, the spins, the orbitals that decide which states count and the trapped electron's binding are VASP's. So are r²SCAN's own gap and band edges above.", "The level (+1/0) isn't settled: at a charge of 0, the search for a trapped electron found only one that has at most a quarter of its orbital on any one atom, and whose depth this method can't give. Such a carrier can still be a small polaron that one atom shares with its neighbours. By r²SCAN or r²SCAN+rVV10, with the self-interaction taken out, most that we examined had over two thirds of their orbital on seven atoms. Whatever that state's energy, the charges +1 and −1 cross 2.75 eV above the valence-band top and 0.07 eV below the conduction-band bottom, so the donor level is at least that deep.", "At a charge of +1, it has 2 Bi at 2.28 Å, 1 O at 2.70 Å and 1 Ba at 2.80 Å, where O had 2 Bi at 2.11 Å, 1 O at 2.72 Å and 1 Ba at 2.73 Å. At a charge of −1, it has 2 Bi at 2.22 to 2.53 Å and 1 Ba at 2.67 Å, where O had 2 Bi at 2.11 Å and 1 Ba at 2.73 Å, and lies 0.4 Å off the site.", "By these energies the crystal can't form from O₂ at 1000 K and 1 bar (−1.10 eV for O), so the growth that needs the least of that gas is taken, whether or not it is the best.", "These further numbers aren't settled. A state at a charge of 0 isn't counted, since a carrier might trap itself more deeply. If it is counted, then by r²SCAN's own states, at +1, 0 and −1, (+1/0) lies 0.13 eV below the conduction-band bottom. At a charge of 0 the search for a trapped electron found one that is bound by 0.76 eV, but only 24% of it lies on its leading atom. The distortion that traps the electron costs 0.97 eV, so that its light would peak at 1.09 eV.", "Whether a charge more negative than 0 is stable isn't known, since that turns on an energy that this method can't give.", "These numbers aren't settled, and are only for information. The charges that came out stable are +1 and −1. With the Fermi level at the valence-band top, the formation energy came out at 1.55 eV or less at a charge of 0 and 4.29 eV at −1. A bound isn't a run's energy, but that of the next charge with a weakly bound carrier added. Counted from the valence-band top, the runs put the level (+1/−1) at 2.75 eV.", "With the Fermi level less than 1.21 eV above the valence-band top its energy is below zero, so it would form until it had pushed the Fermi level back.", "The remaining notes are on the crystal's structure and ground state.", "Learned potentials relaxed some other structures of this formula and put them higher, and DFT didn't calculate them, so one may still be lower."]}, "run_times": {"this_property": ["Our DFT code, HSE06 single point with band energies (9 atoms, 4×4×4 k-mesh, bands at 2 k-points): 25 s on 16 vCPUs (AMD EPYC).", "Our DFT code, r²SCAN single point with band energies (9 atoms, 5×5×5 k-mesh, bands at 4 k-points): 10 s on 4 vCPUs (AMD EPYC).", "Our DFT code, r²SCAN DFPT Γ-point phonons, permittivity and Born charges with their ground state (9 atoms, 5×5×5 k-mesh, further k-points of its own for the field's response): 27 s on 16 vCPUs (AMD EPYC).", "pydefect, finite-size charge corrections, 12 runs: 2 to 3 s each on 4 vCPUs, summing to 26 s.", "Our DFT code, r²SCAN single point, 4 runs (54 atoms, 1 k-point): from 13 s (charged cell) to 26 s (spin-polarised) on 4 vCPUs (Intel Xeon), summing to 70 s.", "Its runs, timed or not, include those on the perfect crystal, and any on an element, but not those behind its hull of competing phases."]}}